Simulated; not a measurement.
{"material": "P-42₁c Pd₄Se(001) on Fm-3m LaBi(100)", "family": "joints between two conductors", "design": {"substrate": "LaBi", "film": "Pd4Se", "fit": 1}, "method": "One abrupt interface between two stoichiometric slabs in vacuum, at 0 K, with the film strained to the substrate. Indices are on the axes of each space group's standard setting. Each crystal was relaxed beforehand in r²SCAN+rVV10 in VASP. The learned potential PET-MAD ranked its faces and endings, and with D3 chose the arrangement, and but for magnetic metals and some other magnets set the film's thinning and inner displacements and each slab's far face, which DFT holds as they are. r²SCAN+rVV10 in our DFT code (PAW, 480 eV, dipole correction) relaxed up to 6 Å on each side of the interface, and the same atoms of each slab alone, for up to three pairs of endings. The values are those of the pair with the highest work of separation less the cost of its two cuts, which is the potential's less what the bare slabs gain in DFT.", "check_against_measurements": {"summary": "The works were compared with published values for 30 pairs. The 6 pairs of solid elements, whose values rest on estimated surface energies, were 0.27 J/m² off (root mean square), but the 24 of a metal on a carbide, nitride or boride, mostly measured as liquid drops and then raised by 28% (the median by which the solid metals' calculated surface energies exceed their liquids' measured surface tensions), were 1.3 J/m² too high on average, and their differences hardly beat predicting none (1.15 against 1.26 J/m²). The work functions of 41 faces, nearly all of elements, were 0.31 eV off, and 0.11 eV too low on average. Works between other compounds, and the distance, are unchecked. About a fifth of the library was added after this comparison: most of its magnets, ordered alloys and semimetals, every crystal of over 24 atoms, and those with Pr, Nd or a noble gas.", "properties": {"work of separation": {"bar": "missed, with an error in a change of 1.18 J/m², against a bar of 0.45 and 1.44 for predicting no change", "least_change_taken_as_resolved": "1.45 J/m²"}, "contact potential": {"bar": "missed, with an error in a change of 0.41 eV, against a bar of 0.30 and 0.82 for predicting no change", "least_change_taken_as_resolved": "0.45 eV"}}}, "warnings": ["Nothing tests how far the two crystals would react in time, or whether this interface could be grown. Other faces, endings or oxygen contents can give very different values."], "caution": "Some of these results are doubtful; see the notes after them.", "substrate": {"formula": "LaBi", "space_group": "Fm-3m", "lattice_lengths_A": [6.63, 6.63, 6.63], "face": "(100)", "cells_in_the_ending": 1, "outer_planes_before_relaxing": "LaBi, LaBi at 3.3 Å", "on_the_relaxed_bare_face": "each element's outermost atom lies at a depth of 0.0 Å for Bi and 0.2 Å for La", "bare_work_function_eV": 3.84}, "film": {"formula": "Pd4Se", "space_group": "P-42_1c", "lattice_lengths_A": [5.255, 5.255, 5.677], "face": "(001)", "cells_in_the_ending": 1, "outer_planes_before_relaxing": "Pd₂, Pd₂ at 1.1 Å, Se at 2.0 Å, Pd₂ at 2.8 Å", "on_the_relaxed_bare_face": "each element's outermost atom lies at a depth of 0.0 Å for Pd and 1.7 Å for Se", "note": "The lattice lengths are the unstrained crystal's, and the bare levels the strained film's.", "bare_work_function_eV": 4.77}, "fit": "4 cells of Pd₄Se(001) on 5 of LaBi(100), with [100] along [01-3], in 109.9 Å² and 140 atoms; the film is strained by −0.3% and −0.3% in the plane and +0.5% along its normal", "values": {"work_of_separation_J_per_m2": 2.3, "shortest_distance_across_A": 2.54, "contact_potential_eV": 0.93}, "standard_errors": {"contact_potential_eV": 0.07}, "definitions": {"work_of_separation_J_per_m2": "The energy to part the interface into two relaxed slabs, with the film still strained.", "shortest_distance_across_A": "The shortest distance between an atom of the substrate and one of the film.", "contact_potential_eV": "The film's work function less the substrate's, on the bare faces that join.", "standard_errors": "Rough allowances for tied endings, a field in a slab, charge in r²SCAN's bands or a semimetal's gap on the k-mesh. They aren't statistical, and leave out the method's own error."}, "search": ["the learned potential PET-MAD, with D3's dispersion, relaxed 48 placings of 3 pairs of endings, and has a work of separation of 2.39 J/m² for this one", "LaBi ends, before relaxing and in one cell of its face, in LaBi, LaBi at 3.3 Å", "Pd₄Se ends, before relaxing and in one cell of its face, in Pd₂, Pd₂ at 1.1 Å, Se at 2.0 Å, Pd₂ at 2.8 Å"], "other_endings": ["in the same DFT with Pd₄Se ending in Pd₂, Se at 0.9 Å, Pd₂ at 1.8 Å, Pd₂ at 2.8 Å, which ranks 0.39 J/m² behind: contact potential +1.16 eV and work of separation 1.99 J/m², with a bare work function of 4.99 eV for Pd₄Se and Pd–Bi nearest across (its joined cell's furthest atom, of Pd, moved 1.86 Å; less sure, for a rearranged joined cell and a rearranged bare slab)", "in the same DFT with Pd₄Se ending in Se, Pd₂ at 0.9 Å, Pd₂ at 2.0 Å, Se at 2.8 Å, which ranks 1.04 J/m² behind: contact potential +1.32 eV and work of separation 1.26 J/m², with a bare work function of 5.16 eV for Pd₄Se and Pd–Bi nearest across (its joined cell's furthest atom, of Pd, moved 1.52 Å; less sure, for a rearranged joined cell)"], "bonding": "shortest distance across 2.54 Å (Pd–La, the film's atom first); contacts within 1.17 times their covalent radii and 0.7 Å of both atoms' shortest: Pd–La 14.6 per nm² at 2.54–3.64 Å, Pd–Bi 13.6 per nm² at 2.64–3.11 Å", "structure": {"cell_A": [[4.688, 9.376, 0.0], [-9.376, 4.688, 0.0], [0.0, 0.0, 38.4]], "symbols": "La Bi La Bi La Bi La Bi La Bi La Bi La Bi La Bi La Bi La Bi La Bi La Bi La Bi La Bi La Bi La Bi La Bi La Bi La Bi La Bi Se Pd Pd Pd Pd Se Pd Pd Pd Pd Se Pd Pd Pd Pd Se Pd Pd Pd Pd Se Pd Pd Pd Pd Se Pd Pd Pd Pd Se Pd Pd Pd Pd Se Pd Pd Pd Pd Se Pd Pd Pd Pd Se Pd Pd Pd Pd Se Pd Pd Pd Pd Se Pd Pd Pd Pd Se Pd Pd Pd Pd Se Pd Pd Pd Pd Se Pd Pd Pd Pd Se Pd Pd Pd Pd Se Pd Pd Pd Pd Se Pd Pd Pd Pd Se Pd Pd Pd Pd Se Pd Pd Pd Pd", "substrate_atoms": 40, "positions_from_the_learned_potential_A": [[-2.35, 7.05, 6.7], [-0.0, 4.7, 6.56], [-4.69, 4.7, 9.85], [-2.35, 7.04, 9.91], [-2.35, 7.05, 13.19], [-4.67, 4.69, 13.15], [-4.94, 4.55, 16.36], [-2.48, 6.89, 17.01], [-2.35, 11.74, 6.7], [-0.0, 9.39, 6.56], [-4.69, 9.39, 9.85], [-2.35, 11.73, 9.91], [-2.37, 11.7, 13.09], [-4.71, 9.35, 13.27], [-4.87, 9.52, 16.86], [-2.36, 11.53, 16.24], [-7.04, 7.05, 6.7], [-4.69, 4.7, 6.56], [-0.0, 0.01, 9.85], [-7.04, 7.04, 9.91], [-7.04, 7.04, 13.16], [0.01, 0.03, 13.26], [-4.55, 13.92, 16.86], [-7.04, 7.0, 16.57], [2.34, 7.05, 6.7], [-4.69, 9.39, 6.56], [-0.0, 4.7, 9.85], [2.34, 7.04, 9.91], [2.37, 7.07, 13.08], [-0.03, 4.7, 13.19], [0.34, 4.84, 16.42], [2.33, 7.31, 16.2], [-2.35, 2.36, 6.7], [-0.0, 0.02, 6.56], [-0.0, 9.39, 9.85], [-2.35, 2.35, 9.91], [-2.33, 2.35, 13.2], [-0.0, 9.39, 13.24], [-0.04, 9.38, 16.62], [-2.22, 2.46, 17.03], [-4.77, 11.71, 31.84], [-4.58, 9.51, 30.82], [4.44, 9.23, 30.81], [3.01, 7.01, 29.97], [-3.16, 11.72, 29.97], [1.09, 5.85, 28.97], [-4.75, 13.24, 28.09], [-4.78, 10.18, 28.09], [-2.48, 11.92, 27.03], [2.32, 6.8, 27.04], [-4.77, 11.7, 26.15], [-4.55, 9.42, 25.27], [4.39, 9.3, 25.27], [3.05, 7.04, 24.18], [-3.21, 11.68, 24.18], [1.09, 5.83, 23.32], [-4.69, 13.29, 22.54], [-4.84, 10.12, 22.54], [-2.44, 12.1, 21.31], [2.26, 6.63, 21.29], [-4.78, 11.7, 20.68], [-4.74, 9.38, 19.76], [4.58, 9.34, 19.77], [3.16, 6.9, 18.71], [-3.31, 11.79, 18.73], [-7.12, 7.02, 31.84], [-6.93, 4.82, 30.82], [2.1, 4.54, 30.81], [0.66, 2.32, 29.97], [-5.51, 7.04, 29.97], [-1.25, 1.16, 28.97], [-7.09, 8.55, 28.09], [-7.13, 5.49, 28.09], [-4.83, 7.23, 27.03], [-0.02, 2.11, 27.04], [-7.11, 7.02, 26.15], [-6.89, 4.73, 25.27], [2.05, 4.61, 25.27], [0.71, 2.36, 24.18], [-5.55, 6.99, 24.18], [-1.24, 1.13, 23.3], [-7.12, 8.53, 22.32], [-7.11, 5.51, 22.33], [-4.82, 7.12, 21.38], [-0.01, 2.24, 21.39], [-7.08, 7.01, 20.26], [-6.67, 4.76, 19.24], [1.82, 4.58, 19.25], [0.27, 2.38, 18.53], [-4.99, 6.94, 18.52], [-0.09, 9.36, 31.84], [0.11, 7.16, 30.82], [-0.25, 11.57, 30.81], [-1.68, 9.35, 29.97], [1.53, 9.38, 29.97], [-3.6, 8.19, 28.97], [-0.06, 10.89, 28.09], [-0.1, 7.83, 28.09], [2.2, 9.58, 27.03], [-2.36, 9.14, 27.04], [-0.08, 9.36, 26.15], [0.14, 7.08, 25.27], [-0.3, 11.65, 25.27], [-1.64, 9.39, 24.18], [1.48, 9.33, 24.18], [-3.61, 8.21, 23.3], [-0.11, 10.86, 22.31], [-0.06, 7.86, 22.34], [2.2, 9.44, 21.35], [-2.36, 9.27, 21.33], [-0.06, 9.31, 20.28], [0.4, 7.1, 19.17], [-0.57, 11.51, 19.26], [-2.22, 9.3, 18.44], [2.07, 9.41, 18.44], [-2.43, 4.68, 31.84], [-2.24, 2.47, 30.82], [-2.59, 6.88, 30.81], [-4.02, 4.66, 29.97], [-0.82, 4.69, 29.97], [-5.94, 3.5, 28.97], [-2.4, 6.2, 28.09], [-2.44, 3.15, 28.09], [-0.14, 4.89, 27.03], [-4.71, 4.45, 27.04], [-2.42, 4.67, 26.15], [-2.21, 2.39, 25.27], [-2.64, 6.96, 25.27], [-3.98, 4.7, 24.18], [-0.87, 4.65, 24.18], [-5.94, 3.5, 23.33], [-2.32, 6.31, 22.56], [-2.54, 3.02, 22.57], [-0.09, 5.07, 21.24], [-4.78, 4.3, 21.3], [-2.43, 4.66, 20.82], [-2.32, 2.36, 19.8], [-2.46, 6.95, 19.8], [-3.87, 4.39, 18.72], [-1.09, 4.82, 18.61]], "relaxed_positions_A": [[-2.35, 7.05, 6.7], [-0.0, 4.7, 6.56], [-4.69, 4.7, 9.85], [-2.35, 7.04, 9.91], [-2.36, 7.05, 13.21], [-4.67, 4.69, 13.14], [-4.91, 4.6, 16.39], [-2.47, 6.92, 17.01], [-2.35, 11.74, 6.7], [-0.0, 9.39, 6.56], [-4.69, 9.39, 9.85], [-2.35, 11.73, 9.91], [-2.38, 11.71, 13.12], [-4.7, 9.36, 13.23], [-4.83, 9.48, 16.79], [-2.34, 11.56, 16.27], [-7.04, 7.05, 6.7], [-4.69, 4.7, 6.56], [-0.0, 0.01, 9.85], [-7.04, 7.04, 9.91], [-7.04, 7.04, 13.19], [-0.0, 0.04, 13.23], [-4.57, 13.96, 16.79], [-7.06, 7.03, 16.53], [2.34, 7.05, 6.7], [-4.69, 9.39, 6.56], [-0.0, 4.7, 9.85], [2.34, 7.04, 9.91], [2.36, 7.07, 13.11], [-0.03, 4.7, 13.15], [0.24, 4.82, 16.42], [2.33, 7.24, 16.23], [-2.35, 2.36, 6.7], [-0.0, 0.02, 6.56], [-0.0, 9.39, 9.85], [-2.35, 2.35, 9.91], [-2.33, 2.34, 13.21], [-0.01, 9.39, 13.2], [-0.03, 9.38, 16.6], [-2.25, 2.45, 17.02], [-4.77, 11.7, 31.87], [-4.58, 9.5, 30.85], [4.45, 9.22, 30.84], [3.01, 7.0, 30.0], [-3.16, 11.72, 30.0], [1.09, 5.84, 29.0], [-4.74, 13.23, 28.12], [-4.78, 10.17, 28.12], [-2.48, 11.91, 27.06], [2.33, 6.79, 27.07], [-4.76, 11.7, 26.18], [-4.55, 9.41, 25.3], [4.39, 9.29, 25.3], [3.05, 7.04, 24.21], [-3.21, 11.67, 24.21], [1.09, 5.83, 23.34], [-4.72, 13.26, 22.55], [-4.81, 10.13, 22.54], [-2.43, 12.04, 21.37], [2.27, 6.67, 21.36], [-4.77, 11.7, 20.66], [-4.66, 9.39, 19.76], [4.55, 9.33, 19.77], [3.16, 6.9, 18.72], [-3.29, 11.8, 18.73], [-7.11, 7.01, 31.87], [-6.92, 4.81, 30.85], [2.1, 4.53, 30.84], [0.67, 2.31, 30.0], [-5.5, 7.03, 30.0], [-1.25, 1.15, 29.0], [-7.09, 8.54, 28.12], [-7.12, 5.48, 28.12], [-4.82, 7.23, 27.06], [-0.02, 2.1, 27.07], [-7.11, 7.01, 26.18], [-6.89, 4.72, 25.3], [2.05, 4.61, 25.3], [0.71, 2.35, 24.21], [-5.55, 6.98, 24.21], [-1.23, 1.13, 23.33], [-7.11, 8.52, 22.37], [-7.11, 5.5, 22.37], [-4.82, 7.14, 21.4], [-0.03, 2.2, 21.4], [-7.11, 7.01, 20.3], [-6.72, 4.75, 19.3], [1.91, 4.58, 19.3], [0.32, 2.37, 18.57], [-5.14, 6.99, 18.57], [-0.08, 9.36, 31.87], [0.11, 7.15, 30.85], [-0.24, 11.56, 30.84], [-1.68, 9.34, 30.0], [1.53, 9.37, 30.0], [-3.59, 8.18, 29.0], [-0.06, 10.88, 28.12], [-0.09, 7.83, 28.12], [2.21, 9.57, 27.06], [-2.36, 9.13, 27.07], [-0.08, 9.35, 26.18], [0.14, 7.07, 25.3], [-0.29, 11.64, 25.3], [-1.63, 9.38, 24.21], [1.48, 9.33, 24.21], [-3.61, 8.2, 23.32], [-0.08, 10.85, 22.37], [-0.06, 7.85, 22.38], [2.21, 9.46, 21.35], [-2.35, 9.24, 21.36], [-0.06, 9.33, 20.32], [0.36, 7.12, 19.23], [-0.52, 11.54, 19.29], [-2.17, 9.33, 18.44], [2.07, 9.37, 18.42], [-2.43, 4.67, 31.87], [-2.23, 2.47, 30.85], [-2.59, 6.87, 30.84], [-4.02, 4.65, 30.0], [-0.81, 4.68, 30.0], [-5.94, 3.49, 29.0], [-2.4, 6.2, 28.12], [-2.44, 3.14, 28.12], [-0.14, 4.88, 27.06], [-4.7, 4.45, 27.07], [-2.42, 4.66, 26.18], [-2.2, 2.38, 25.3], [-2.64, 6.95, 25.3], [-3.98, 4.69, 24.21], [-0.86, 4.64, 24.21], [-5.93, 3.49, 23.35], [-2.31, 6.3, 22.57], [-2.52, 3.03, 22.57], [-0.06, 5.01, 21.27], [-4.77, 4.34, 21.32], [-2.41, 4.66, 20.83], [-2.33, 2.36, 19.75], [-2.53, 6.96, 19.75], [-3.85, 4.52, 18.7], [-1.09, 4.79, 18.62]], "largest_force_eV_per_A": 0.07}, "notes_on_the_results": {"warnings": ["LaBi has few states at its Fermi level, which its faces, strain or doping can therefore move, and it's calculated without spin–orbit coupling. On this k-mesh its slab shows a gap of 0.13 eV, within which that level is unsure, and the standard errors allow half of it."]}, "run_times": ["structure search with the learned potential PET-MAD and D3 (140 atoms): 422 s on 16 vCPUs (AMD EPYC).", "r²SCAN+rVV10 relaxation of a slab in our DFT code, 7 runs (40 to 140 atoms): 48 to 494 s each on 16 vCPUs (AMD EPYC, Intel Xeon).", "r²SCAN+rVV10 single point of a slab in our DFT code, 6 runs (100 to 140 atoms): 266 to 1,002 s each on 60 vCPUs (Intel Xeon).", "r²SCAN+rVV10 single point of a slab in our DFT code (40 atoms): 85 s on 16 vCPUs (AMD EPYC)."]}